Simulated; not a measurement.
{"formula": "Cs2PtI6", "space_group": "Fm-3m", "property": "large polarons", "method": {"name": "r²SCAN+rVV10, by Fröhlich's model and Feynman's solution of it, from the band masses, the Born charges and the vibrations at Γ, with the response to a field in r²SCAN", "program": "dft", "known_error": "In our tests on six simple semiconductors and halides, the electrons' coupling lay within 20% of the value that follows from measurements in five (listed by Devreese, arXiv:cond-mat/0004497) and was half of it in CuCl (whose measured phonon we took from memory), and holes, edges of d or f bands and compounds of Pb, Bi or Po weren't tested."}, "notes": ["Spin–orbit coupling is left out. Where an edge is made of the levels of Pt or I, other than s levels, it can change that carrier's mass severalfold, and the other values change with the mass.", "Masses are in electron masses, at the polar phonons' energy from each band edge, and α is the Fröhlich coupling. The model leaves out short-range forces, which can trap a carrier whatever its α."], "caution": "Some of these results are doubtful; see the notes after them.", "values": {"electron_frohlich_coupling": null, "electron_polaron_binding_meV": null, "electron_polaron_mass_m_e": null, "hole_frohlich_coupling": null, "hole_polaron_binding_meV": null, "hole_polaron_mass_m_e": null, "mean_longitudinal_polar_phonon_meV": null}, "structure": {"cell": {"a": 11.329}, "sites": [["Cs", "8c", 0.25, 0.25, 0.25], ["Pt", "4a", 0, 0, 0], ["I", "24e", 0.2378, 0, 0]], "relaxed_in": "r²SCAN+rVV10", "starting_structure": "a measured one from the Crystallography Open Database"}, "ground_state": {"method": "r²SCAN+rVV10", "program": "dft", "energy_above_hull_meV_per_atom": 0, "magnetic_order": "none"}, "notes_on_the_results": {"notes": ["A polar vibration is so soft that the coupling depends on small errors in the forces. The lowest polar one lies at 53 cm⁻¹, and its kinetic energy is 72% Cs and 18% I. Adding (2.5 meV)² to the square of each vibration's energy changes the coupling by more than our limit of 8%.", "ε∞ is 5.22 and ε₀ is 7.40, and 1/ε∞ − 1/ε₀, as a mean over directions, is 0.0565. The longitudinal polar modes that screen most lie between 8 and 12 meV. Of all this, only ε∞ counts as a value.", "Electrons, at X: the conductivity mass is 0.34, and α uses ⟨√m⟩² = 0.34. Summed over the polar modes, α is 1.34, and with a mean phonon of 8 meV the length √(ħ/2mω) is 36.3 Å. The polaron is bound by 11.5 meV, and its mass is 0.43. None of these numbers for the electrons counts as a value, since they rest on that soft vibration.", "Holes, at Γ: the conductivity mass is 1.0, and α uses ⟨√m⟩² = 1.1, over 3 bands. Summed over the polar modes, α is 2.40, and with a mean phonon of 8 meV the length √(ħ/2mω) is 20.2 Å. The polaron is bound by 21.0 meV, and its mass is 1.7. The bands' mixing, which is left out, would make the polaron heavier. By direction and band, the masses run from about 0.54 to 8.8 or more, so one mass stands for them only roughly. At 0.55 Å⁻¹ from this edge the band is still within 0.04 eV of it, where even the heaviest fitted mass would put it 0.13 eV away. So the band is flatter along that way than the model takes it to be, or has another valley there, and these carriers' values are rough. None of these numbers for the holes counts as a value, since they rest on that soft vibration.", "With so narrow a calculated gap, ε∞ and a light band's mass can be far off, and the polarons' values with them.", "The remaining notes are on the crystal's structure and ground state.", "Learned potentials relaxed some other structures of this formula and put them higher, and DFT didn't calculate them, so one may still be lower.", "In our tests on compounds of Rh, Ir, Pd, Pt or Au with oxygen or a halogen, so narrow a gap in r²SCAN+rVV10 was typically 45 to 65% narrower than HSE06's, which may itself be too wide."]}, "run_times": {"this_property": ["r²SCAN+rVV10 finite-difference Γ-point phonons with their ground state (9 atoms, 5×5×5 k-mesh): 35 s on 16 vCPUs (AMD EPYC).", "r²SCAN DFPT permittivity and Born charges with their ground state (9 atoms, 5×5×5 k-mesh, further k-points of its own for the field's response): 26 s on 16 vCPUs (AMD EPYC).", "r²SCAN+rVV10 single point with band energies, 2 runs (9 atoms, 4×4×4 k-mesh): 8 s (bands at 56 k-points) and 9 s (bands at 49 k-points) on 16 vCPUs (AMD EPYC).", "Together these used 21 vCPU-minutes."]}}